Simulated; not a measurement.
{"formula": "Ga8As7P", "space_group": "F-43m", "property": "point defect", "of": {"defect": "Si on Ga's site", "site": ["Ga", "16e", 0.1251, 0.1251, 0.1251]}, "method": {"name": "HSE06 supercell at one k-point, with the atoms held where r²SCAN left them after a search in PBEsol, and corrected for its size", "program": "VASP 6.6.1, with our DFT code for the band gap and the permittivities, and pydefect 0.10.1 for the correction", "known_error": "Twenty donors' levels were 0.13 eV from measured ones on average, but the eight deeper than 0.1 eV were 0.3 off and the worst 1.2."}, "notes": ["A DX centre isn't ruled out, since the search has missed that deep state of charge −1 in other such donors. Only the nearest neighbours are listed, so longer bonds may be left out.", "A shallow level's depth isn't the hybrid's own, since the model takes its mass and permittivity from the study in r²SCAN.", "The remaining notes are on the crystal's structure and ground state.", "The gap in r²SCAN is typically 20 to 30% too narrow, by our tests."], "caution": "Some of these results are doubtful; see the notes after them.", "structure": {"cell": {"a": 11.278}, "sites": [["Ga", "16e", 0.1251, 0.1251, 0.1251], ["Ga", "16e", 0.6227, 0.6227, 0.6227], ["As", "4a", 0, 0, 0], ["As", "24g", -0.0001, 0.25, 0.25], ["P", "4b", 0.5, 0.5, 0.5]], "relaxed_in": "r²SCAN", "starting_structure": "an ordered model of a disordered alloy, made by putting other elements into a structure from the Materials Project or the Crystallography Open Database and relaxing it with the learned potential PET-OMat"}, "values": {"host_band_gap_eV": 1.49, "stable_charges": [1, 0], "transition_levels": [{"charges": "+1/0", "above_valence_band_eV": 1.49, "below_conduction_band_eV": 0.0, "kind": "shallow donor"}]}, "ground_state": {"method": "r²SCAN", "program": "our DFT code", "energy_above_hull_meV_per_atom": 3, "magnetic_order": "none"}, "notes_on_the_results": {"notes": ["Charges from +1 to −1 were calculated, in a supercell of 64 atoms whose images lie 11.3 Å apart. There, at one mean-value k-point, away from Γ, VASP relaxed ten defect structures with PBEsol, and then, with r²SCAN, the best at each charge that the defect held. A relaxation stops, often at its first step in the second functional, once it is predicted to gain under 4 meV more in the first or 8 meV in the second, and that gain is counted. One that runs out of steps may have up to 50 meV left. The size correction (after Kumagai and Oba) uses a static permittivity of 13.2. Of two sites it is on the one that is lowest at a charge of +1, by 0.10 eV in PBEsol. Its other charges were started only there, and on another site its levels may differ.", "VASP then ran HSE06 on two of the defect's structures and on the perfect cell, with the atoms held. Those are the states that were stable in r²SCAN or might become so, and the hybrid hasn't tested any other charge. The valence-band top is the perfect cell's highest level, moved by r²SCAN's step from its k-point to the true top, and the gap of 1.5 eV is HSE06's by our DFT code.", "As the Fermi level rises through the gap, the defect's charge goes from +1 to 0. (+1/0) is shallow: no deeper state of its electron was found, and a hydrogen-like model with a calculated band mass of 0.085 free-electron masses binds it by under 0.01 eV. No negative state was found to be stable in the gap.", "Counting from the valence-band top, the study from r²SCAN's energies, in the same gap, has (+1/0) shallow, under 0.01 eV from the conduction-band bottom by a hydrogen-like model.", "At a charge of +1, it has 4 As at 2.39 Å, where Ga had 4 As at 2.44 Å.", "In HSE06 some of the charge is in a band at a charge of 0, so that state is left out.", "These further numbers aren't settled. A state at a charge of 0 isn't counted, since some of the charge is in a band. If it is counted, then by HSE06's own states, at +1 and 0, (+1/0) lies 0.16 eV inside the conduction band. The energy of so spread an electron depends on the cell. At its one k-point, the perfect crystal's lowest empty level lies 0.49 eV above the conduction-band bottom, and the electron gains up to 0.09 eV by exchange with itself."]}, "run_times": {"this_property": ["Our DFT code, r²SCAN single point (16 atoms, 3×3×3 k-mesh): 8 s on 4 vCPUs (AMD EPYC).", "Our DFT code, HSE06 single point (16 atoms, 4×4×4 k-mesh): 50 s on 16 vCPUs (AMD EPYC).", "Our DFT code, r²SCAN single point with band energies (16 atoms, 4×4×4 k-mesh, bands at 4 k-points): 12 s on 4 vCPUs (AMD EPYC).", "Our DFT code, r²SCAN DFPT Γ-point phonons, permittivity and Born charges with their ground state (16 atoms, 4×4×4 k-mesh, 7×7×7 k-mesh for the density and further k-points of its own for the field's response): 97 s on 16 vCPUs (AMD EPYC).", "pydefect, finite-size charge corrections, 10 runs: 2 to 3 s each on 4 vCPUs, summing to 21 s.", "Its runs, timed or not, include those on the perfect crystal, and the semilocal search for the defect's structures."]}}